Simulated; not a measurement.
{"material": "Zn₀.₀₆₂₅Mg₀.₉₃₇₅S₀.₈₁₂₅Te₀.₁₈₇₅/Al₀.₅Ga₀.₅P₀.₆₂₅Sb₀.₃₇₅ on Ge(110)", "family": "junctions between semiconductors of different families", "design": {"substrate": "Ge", "face": "110", "first": "Zn0.0625Mg0.9375S0.8125Te0.1875", "second": "Al0.5Ga0.5P0.625Sb0.375"}, "method": "VASP, version 6.6.1. Each layer is strained to the substrate's lattice and relaxed in r²SCAN+rVV10, an alloy as one quasirandom cell of 32 atoms. Its band edges are HSE06's, plus the shift that spin–orbit coupling gives the valence edge at Γ in r²SCAN. An alloy's conduction edge is the centre of its lowest valley, by our own unfolding of the cell's states. A cubic alloy's valence edge comes from the centre of its cell's three top levels, which our own code splits again by the standard three-band formula, with the parent crystals' calculated splitting under that strain and the cell's own strength of spin–orbit coupling. A superlattice of the two, of 24 to 128 atoms and relaxed in r²SCAN, lines them up by the electrostatic potential at its inner atoms. Our own optimiser moves the atoms, and a step whose electrons don't converge is discarded and repeated with another algorithm.", "check_against_measurements": {"summary": "Against 14 measured junctions between families, the barrier for holes missed by 0.38 eV on average and by up to 0.75. Ten have germanium or its tin alloy as one side, six of them from one laboratory, and all ten steps came out too large in size. Only two join a III–V to a II–VI, and both came out about 0.2 eV too small. The other two, with silicon and copper chloride, came out 0.6 eV too small, and silicon-rich layers were left out of these rules after that was seen. Ten were measured on (001), where the offset depends on the interface's make-up, and all were calculated on (110). Barriers for electrons missed by 0.34 on average, their changes were no better than predicting none, and the gaps weren't scored.", "properties": {"barrier for holes": {"bar": "missed, with values 0.38 eV off on average against a bar of 0.34, though its error in a change is 0.17 where predicting no change has 0.49", "least_change_taken_as_resolved": "0.65 eV"}}, "failed": {"barrier for electrons": "an error in a change of 0.34 eV, against a bar of 0.17 and 0.33 for predicting no change"}}, "no_result": "The superlattice's relaxation did not settle.", "run_times": ["r²SCAN+rVV10 relaxation of a strained layer in VASP, 2 runs (32 atoms): 1,317 to 3,589 s each on 16 vCPUs (AMD EPYC).", "r²SCAN and HSE06 levels of a strained layer in VASP, 2 runs (32 atoms): 947 to 977 s each on 16 vCPUs (AMD EPYC, Intel Xeon).", "r²SCAN levels of a strained layer, without and with spin–orbit coupling, in VASP, 2 runs (32 atoms): 431 to 488 s each on 16 vCPUs (AMD EPYC).", "r²SCAN relaxation of the superlattice in VASP, 3 runs (128 atoms): 4,876 to 6,243 s each on 60 vCPUs (AMD EPYC)."]}